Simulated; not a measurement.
{"property": "core-level binding energies and their shifts (XPS)", "surface": "bare β-Ga₂O₃(010)", "species": "MeOH (methanol), adsorbed whole. Its O is bonded to 1 Ga of the surface. It donates 1 hydrogen bond.", "structure_from": "r²SCAN+rVV10 in our DFT code relaxed it, after a search with a learned potential. It's the lowest structure found in which the adsorbate stays whole, and its reactions, which may lead lower, weren't searched for. In that functional it lies at -1.91 eV from the clean slab and the free adsorbate.", "series": ["Core levels after adsorption of water and the alcohols, ROH, on bare β-Ga₂O₃(010), changing the group R", "Core levels after adsorption of MeOH on bare oxides, changing the oxide", "Core levels after adsorption of MeOH on β-Ga₂O₃(010), changing how the surface is ended"], "slab": "The slab was cut from the bulk crystal, with 6 planes, of which the lowest 2 are held. Its back is bare and relaxed. Here its cell has 48 Ga, 73 O, C and 4 H in all, on 1.37 nm², which makes 0.73 of the added species per nm². The clean face is metastable, as a rearranged form of a slab of 120 atoms lies about 1.2 eV lower in r²SCAN+rVV10.", "definition": "A binding energy is the energy that takes one electron out of that atom's core shell, with the other electrons relaxed and the nuclei held, as in the main line of an X-ray photoelectron spectrum (XPS). It counts from the clean face's vacuum level, with the substrate's own lines held where they are on the clean face, as spectra are aligned in practice. A measured spectrum counts from the sample's Fermi level, and so lies several eV lower, so it's the distances between the lines here, the substrate's included, that compare with one. A shift is this line less the other, so that a positive one is a higher binding energy. Its initial-state part is the change in the depth of the shell's Kohn–Sham level without a hole, and its final-state part is the rest, which is negative where the hole is better screened. Satellites, multiplets and vibrations are left out.", "method": "Plane-wave PAW DFT in VASP 6.6.1, in r²SCAN, HSE06 and PBEsol, all on that one structure, with a cutoff of 450 eV, real-space projectors, Gaussian smearing of 0.05 eV, the Γ point, and the Coulomb kernel cut off across the vacuum. The PAW files are Ga_d, O, C and H. Each energy is the difference of two self-consistent total energies, with and without the hole (ΔSCF). The hole is spherical and has no spin, and the rest of the core is frozen. The runs have no spin. The electron leaves the slab. Our own classical correction turns the thin slab, with a hole in every cell, into a thick solid with one hole. It treats the hole as a charge in a layered dielectric (after Komsa and Pasquarello, Phys. Rev. Lett. 110, 095505, 2013), whose permittivity is the slab's own answer to a field in r²SCAN. With a hole the bands' fillings are held, with few or no empty bands, so VASP's warnings of too few bands and of their order are expected. The energy is minimised until a step gains under 3 meV, or for at most 16 steps (twice, if those still gain over 30), in PBEsol from the ground state's orbitals, and then in each other functional from the last one's. That aims at the state which grows out of the ground state, though where the hole pulls an empty level down, electrons can drift into it. Charges are Bader's, from critic2, and count the hole's own. They're only a rough guide to a shift, since a hole makes its atom's basin swell, and the border between two atoms of one element moves easily. So a species' gain of Bader electrons overstates what the hole draws from the slab, most of all where its atom is bonded to the surface. A bond here is a distance within about 0.4 Å of the sum of two covalent radii.", "scale": "The calculation gives only differences, so each functional is made to match one measured line of each element, which no shift depends on: O 1s at 539.9 eV in H2O gas (as given by Ozaki et al., 2016); C 1s at 290.84 eV in CH4 gas (as given by Wang and Chong, 2025); Ga 2p3/2 at 1116.4 eV from the Fermi level in gallium (as given by the X-Ray Data Booklet), with HSE06 made to match r²SCAN on GaMe3 gas instead. ", "known_errors": "Our lab check was on OH, water and small molecules on oxides, half of them on TiO₂. r²SCAN missed 14 measured shifts between two lines of one element in one sample by 0.30 eV on average, or 11% of their mean size (HSE06 by 0.31 eV and PBEsol by 0.29 eV), and by 1.1 at most, and had the right sign in 14 of the 14 of 0.2 eV or more. It missed 4 distances between lines of unlike elements by 0.34 eV on average, or 0.16% (HSE06 by 0.26 eV and PBEsol by 0.53 eV), and by 0.5 at most. That met our own marks. It had no case like this one, with such a species on this sort of substrate, so these values' errors may be larger. The scale of Ga is set in a metallic crystal, and carries over to other materials less well. On such scales r²SCAN's binding energies of gases were off from measurements by -0.1 to +0.1 eV for Sn, -1.2 to -0.3 eV for Ti, -1.1 to -0.3 eV for Cr, +0.3 to +0.4 eV for Fe and +0.2 to +0.9 eV for Co (at most 0.3%), and no other element was tested. A distance between such a line and another element's has that error too, and shifts between like compounds should be surer. On the molecules by which we chose the PAW files, r²SCAN's shifts differed on average from those of all-electron PySCF, whose whole core relaxes, by 0.03 eV for O (2%; 8 molecules; 0.05 eV in the final-state part alone), 0.05 eV for C (1%; 10 molecules; 0.03 eV in the final-state part alone) and 0.04 eV for Ga (2%; 4 molecules; 0.29 eV in the final-state part alone). In tests on a few insulators and semiconductors, a line moved by 0.03 eV on average and 0.16 at most with the holes twice as far apart, at the same coverage (21 holes, in PBEsol); by 0.03 eV on average and 0.10 at most with a thicker slab (9 holes, in PBEsol); by 0.01 eV on average and 0.08 at most with a finer k-mesh (15 holes, in PBEsol); by 0.03 eV on average and 0.13 at most with a cutoff of 600 eV and exact projectors (9 holes, in r²SCAN). Between our thin slabs of one compound, the distance of the substrate's own lines from each other varies by up to about 0.4 eV (0.7 in SrTiO₃). No shift of a surface species from a free molecule was checked against measurements, and such a one also has the error of the face's vacuum level. The lines are for this coverage, and include the field of the species in the other cells. In three PBEsol tests outside metals, a quarter of the coverage moved a line by 0.14 to 0.37 eV, or 14 to 27% of the species' change to the vacuum level. A line also depends on its structure: bonds 0.02 Å shorter moved one molecule's Hf 4f by 0.22 eV.", "substrate": {"about": "Its own lines are of a hole on one atom near the clean slab's middle, which is only 4 Å under its outermost atoms, moved by their initial-state shifts to the mean of that element's atoms there.", "binding_energy_eV": {"Ga 2p3/2": {"r²SCAN": 1123.11, "HSE06": 1123.21, "PBEsol": 1122.89}, "O 1s": {"r²SCAN": 536.34, "HSE06": 536.29, "PBEsol": 536.42}}, "standard_deviation_of_those_atoms'_levels_in_r²SCAN_eV": {"Ga": 0.11, "O": 0.21}, "electronic_permittivity_in_the_slab's_middle_in_r²SCAN": 3.9, "change_of_the_vacuum_level_from_the_clean_face's_in_r²SCAN_eV": -0.56}, "lines": [{"line": "O 1s", "atom": "O1", "which_is": "O in MeOH, bonded to H and C, and to Ga of the surface", "atoms_like_it_with_itself": 1, "bond_lengths_ang": {"H": [1.05], "C": [1.44], "surface Ga": [1.95]}, "hydrogen_bonds": ["donated to O, 1.49 Å from the H"], "height_over_the_clean_face's_outermost_heavy_atom_ang": 1.3, "binding_energy_eV": {"r²SCAN": 539.0, "HSE06": 539.01, "PBEsol": 539.02}, "shifts": [{"from": "the substrate's own line", "eV": {"r²SCAN": 2.66, "HSE06": 2.72, "PBEsol": 2.6}, "initial-state_part_in_r²SCAN_eV": 1.62, "final-state_part_in_r²SCAN_eV": 1.04}, {"from": "free MeOH's O bonded to H and C", "eV": {"r²SCAN": -0.1, "HSE06": -0.09, "PBEsol": -0.16}, "initial-state_part_in_r²SCAN_eV": 2.17, "final-state_part_in_r²SCAN_eV": -2.27}], "in_r²SCAN": {"bader_charge_without_and_with_the_hole_e": [-1.23, -0.74], "species'_gain_of_bader_electrons_with_the_hole": 0.24, "correction_for_the_hole's_images_already_included_eV": 2.39}}, {"line": "C 1s", "atom": "C2", "which_is": "C in MeOH, bonded to 3 H and O", "atoms_like_it_with_itself": 1, "bond_lengths_ang": {"H": [1.09, 1.09, 1.09], "O": [1.44]}, "height_over_the_clean_face's_outermost_heavy_atom_ang": 2.5, "binding_energy_eV": {"r²SCAN": 292.62, "HSE06": 292.68, "PBEsol": 292.51}, "shifts": [{"from": "free MeOH's C bonded to 3 H and O", "eV": {"r²SCAN": 0.12, "HSE06": 0.16, "PBEsol": 0.03}, "initial-state_part_in_r²SCAN_eV": 1.43, "final-state_part_in_r²SCAN_eV": -1.31}], "in_r²SCAN": {"bader_charge_without_and_with_the_hole_e": [0.47, -0.61], "species'_gain_of_bader_electrons_with_the_hole": 0.15, "correction_for_the_hole's_images_already_included_eV": 2.59}}, {"line": "Ga 2p3/2", "atom": "Ga3", "which_is": "surface Ga bonded to 3 O, and to O of the species", "atoms_like_it_with_itself": 1, "bond_lengths_ang": {"O": [1.76, 1.83, 1.86], "species O": [1.95]}, "height_over_the_clean_face's_outermost_heavy_atom_ang": -0.2, "binding_energy_eV": {"r²SCAN": 1122.95, "HSE06": 1123.04, "PBEsol": 1122.79}, "shifts": [{"from": "the substrate's own line", "eV": {"r²SCAN": -0.16, "HSE06": -0.18, "PBEsol": -0.1}, "initial-state_part_in_r²SCAN_eV": -0.24, "final-state_part_in_r²SCAN_eV": 0.08}], "in_r²SCAN": {"bader_charge_without_and_with_the_hole_e": [1.88, 2.28], "correction_for_the_hole's_images_already_included_eV": 2.17}}], "agreement_of_the_functionals": {"shifts_whose_sign_they_agree_on": 2, "shifts_whose_sign_they_disagree_on": 0, "other_shifts_within_0.1_eV_of_zero_in_one_or_more": 2, "their_mean_span": "0.10 eV, or 13% of the shifts' mean size"}, "clean_face's_top_atoms'_binding_energies_in_r²SCAN_eV": ["O bonded to 2 Ga, 0.0 Å deep: 535.48", "Ga bonded to 3 O, 0.4 Å deep: 1123.61", "O bonded to 3 Ga, 0.0 Å deep: 536.66", "Ga bonded to 4 O, 0.4 Å deep: 1123.31", "Ga bonded to 6 O, 1.5 Å deep: 1123.10", "O bonded to 4 Ga, 1.7 Å deep: 536.50", "Ga bonded to 4 O, 1.5 Å deep: 1122.93", "O bonded to 3 Ga, 1.7 Å deep: 536.18"], "structure": {"about": "In Å, with z along the outward normal. The atoms with lines are numbered, and the rest of the species and the slab's nearest atoms follow.", "cell_ang": [[11.595, 0.0, 0.0], [-2.913, 11.854, 0.0], [0.0, 0.0, 21.0]], "atoms": ["O1 0.00 0.00 0.00", "C2 0.57 0.39 1.27", "Ga3 0.08 1.32 -1.43", "H 1.56 0.82 1.12", "H -0.09 1.14 1.71", "H 0.61 -0.48 1.91", "H 0.53 -0.80 -0.40", "O 1.30 -1.77 -1.24", "O 1.65 2.12 -1.31", "O -1.41 2.37 -1.35", "O -0.01 0.14 -2.86", "O -1.30 -2.21 -1.30", "Ga 0.19 -1.78 -2.81", "Ga 2.96 -1.41 -1.70", "Ga 0.07 1.13 -4.43", "Ga 2.80 1.98 -2.73", "O 0.01 4.07 -3.05", "Ga -1.29 4.20 -1.70", "Ga -2.90 1.97 -2.72", "O -2.68 0.02 -2.83", "O 1.70 1.96 -4.34", "O -1.48 2.16 -4.41", "Ga -2.83 -1.34 -1.62", "O 3.08 0.02 -2.84"]}, "run_times": ["the ground state of a slab in VASP, in PBEsol and then r²SCAN and then HSE06, with its answer to a field (126 atoms): 3,356 s on 16 vCPUs (AMD EPYC).", "a core hole of a slab in VASP, in PBEsol and then r²SCAN and then HSE06, 3 runs (126 atoms): 1,353 to 2,542 s each on 16 vCPUs (AMD EPYC)."]}